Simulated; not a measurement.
{"formula": "C20H20Br4I2N4", "space_group": "P-1", "property": "spin–orbit splittings at the band edges", "method": {"name": "r²SCAN with spin–orbit coupling", "program": "dft", "known_error": "In our tests on 11 semiconductors with no atom heavier than tellurium, r²SCAN's split-off energies were typically 5% under the measured ones (in Carrier and Wei, arXiv:cond-mat/0403409), while its gaps are usually too narrow, and its spin splittings have had only one test against measurement (Sakano et al., arXiv:1205.3005)."}, "notes": ["The bands, and so the gap, were made self-consistent with spin–orbit coupling, with no atom moved.", "The crystal has an inversion, which with time reversal keeps every level twofold, so no band's spins are split.", "Coordinates of k are in the reciprocal axes of the conventional cell.", "The remaining notes are on the crystal's structure and ground state.", "In a crystal of molecules, the gap in r²SCAN+rVV10 was typically 35 to 45% narrower than by G₀W₀ in our tests."], "values": {"r²SCAN_gap_without_the_coupling_eV": 2.35, "r²SCAN_gap_with_the_coupling_eV": 2.36, "valence_top_at": "zone-boundary point k = (0.5, 0, −0.5)", "conduction_bottom_at": "zone-boundary point k = (0.5, 0, 0)", "valence_spin_splitting_meV": 0, "valence_spin_splitting_coefficient_α_eV_Å": 0, "conduction_spin_splitting_meV": 0, "conduction_spin_splitting_coefficient_α_eV_Å": 0}, "structure": {"cell": {"a": 8.21, "b": 9.26, "c": 9.657, "alpha": 101.79, "beta": 108.66, "gamma": 113.31}, "sites": [["C", "2i", 0.0662, 0.3844, 0.0119], ["C", "2i", 0.0578, 0.882, 0.6989], ["C", "2i", 0.1258, 0.376, 0.5366], ["C", "2i", 0.1374, 0.6776, 0.0694], ["C", "2i", 0.127, 0.8752, 0.4634], ["C", "2i", 0.1602, 0.4738, 0.6867], ["C", "2i", 0.2014, 0.5593, 0.0801], ["C", "2i", 0.2428, 0.4624, 0.4689], ["C", "2i", 0.3008, 0.6439, 0.7568], ["C", "2i", 0.3785, 0.6333, 0.5494], ["H", "2i", 0.0672, 0.107, 0.2932], ["H", "2i", 0.0308, 0.854, 0.3439], ["H", "2i", 0.0764, 0.4187, 0.7467], ["H", "2i", 0.0984, 0.818, 0.7762], ["H", "2i", 0.1835, 0.009, 0.7432], ["H", "2i", 0.2299, 0.8301, 0.456], ["H", "2i", 0.2294, 0.3974, 0.3557], ["H", "2i", 0.2129, 1.0114, 0.5326], ["H", "2i", 0.3297, 0.7205, 0.8725], ["H", "2i", 0.469, 0.7009, 0.4982], ["N", "2i", 0.011, 0.7915, 0.5377], ["N", "2i", 0.4083, 0.7254, 0.6906], ["I", "2i", 0.3448, 0.9468, 0.1756], ["Br", "2i", 0.1619, 0.2299, 0.0298], ["Br", "2i", 0.4754, 0.6331, 0.1846]], "relaxed_in": "r²SCAN+rVV10", "starting_structure": "a measured one from the Crystallography Open Database"}, "ground_state": {"method": "r²SCAN+rVV10", "program": "dft", "energy_above_hull_meV_per_atom": 332, "magnetic_order": "none"}, "notes_on_the_results": {"notes": ["Without the coupling, neither edge is a threefold level that lies clear of the other bands, so no split-off energy is given."]}, "run_times": {"this_property": ["r²SCAN single point, 2 runs (50 atoms): 10 s (3×3×3 k-mesh) and 29 s (80 k-points) on 16 vCPUs (Intel Xeon).", "r²SCAN single point with band energies, 3 runs (50 atoms, 3×3×3 k-mesh): from 14 s (bands at 15 k-points) to 35 s (bands at 98 k-points) on 16 vCPUs (Intel Xeon), summing to 81 s.", "r²SCAN+SOC single point with band energies (50 atoms, 3×3×3 k-mesh, with a search for the band edges over many further k-points): 30 s on 16 vCPUs (Intel Xeon).", "Together these used 40 vCPU-minutes."]}}